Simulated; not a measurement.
{"formula": "Ba3ScTe5", "space_group": "P6_3/mcm", "property": "surface energy and work function", "of": {"face": "(1 0 -1 0)", "termination": "Ba, with Te at 0.48 Å beneath it as cut"}, "method": {"name": "r²SCAN+rVV10 on a slab", "program": "dft", "known_error": "In our r²SCAN tests, work functions were 0.2 eV too low on average and up to 0.7 (37 faces of 16 crystals), and five elements' mean surface energies within 21% of measurement; compounds' are untested."}, "notes": ["The surface stress is rough: in our test on one face of a metal, it went from 0.8 to 1.9 N/m with the mesh and the thickness.", "The cut breaks 17.1 Ba–Te (3.58 to 3.81 Å) bonds per nm², for the two new faces together.", "The slab is bare and stoichiometric. A learned potential (PET-OMat) chose its cut and starting positions, from which r²SCAN+rVV10 relaxed it. A reconstruction may have been missed, and no other thickness was tried.", "The values leave out spin–orbit coupling."], "caution": "Some of these results are doubtful; see the notes after them.", "values": {"surface_energy_J_per_m2": 0.5, "work_function_eV": 2.47, "tensile_surface_stress_averaged_over_directions_N_per_m": 0.1, "outer_atoms_move_out_from_slab_middle_A": {"Ba": -0.22}}, "structure": {"cell": {"a": 10.137, "c": 6.92}, "sites": [["Ba", "6g", 0.388, 0, 0.25], ["Sc", "2b", 0, 0, 0], ["Te", "4d", "1/3", "2/3", 0], ["Te", "6g", 0.7637, 0, 0.25]], "relaxed_in": "r²SCAN+rVV10", "starting_structure": "a calculated one from the Open Quantum Materials Database", "slab": {"atoms": 36, "thickness_A": 17.6, "surface_cell": {"a": 6.92, "b": 10.14, "gamma": 90.0}}}, "ground_state": {"method": "r²SCAN+rVV10", "program": "dft", "energy_above_hull_meV_per_atom": 0, "magnetic_order": "none"}, "notes_on_the_results": {"notes": ["The final run, on a finer mesh than the relaxation's, leaves forces of up to 0.14 eV/Å, so the moves are rough."]}, "run_times": {"this_property": ["The learned potential PET-OMat, first guess at the structure, which DFT may not use (18 atoms): 15 s on 4 vCPUs (AMD EPYC).", "The learned potential PET-OMat, screening and relaxations of candidate slabs, 3 runs (at most 112 atoms): from 45 s (1 face) to 3.5 min (12 faces) on 16 vCPUs (Intel Xeon), summing to 5.3 min.", "r²SCAN+rVV10 relaxation in a fixed cell, 5 runs (cell with vacuum): from 39 s (36 atoms, 16 k-points, 5 steps) to 4.0 min (72 atoms, 8 k-points, 6 steps) on 16 vCPUs (AMD EPYC), summing to 9.4 min.", "r²SCAN+rVV10 single point, 10 runs: from 19 s (18 atoms, 360 k-points) to 3.1 min (72 atoms, 18 k-points, cell with vacuum) on 16 vCPUs (AMD EPYC), summing to 13 min.", "r²SCAN+rVV10 single point with band energies, 4 runs (cell with vacuum): from 52 s (36 atoms, 36 k-points, bands at 6 k-points) to 5.2 min (72 atoms, 18 k-points, bands at 9 k-points) on 16 vCPUs (AMD EPYC), summing to 12 min.", "Together these used 11 vCPU-hours.", "These runs were for 5 cuts of its faces together."]}}